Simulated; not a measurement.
{"formula": "AgCd2GaSe2S2", "space_group": "Cm", "property": "refractive index and optical absorption", "method": {"name": "r²SCAN+rVV10 by independent particles, moved to HSE06's gap, without excitons, local fields, phonons or spin–orbit coupling", "program": "dft", "known_error": "In our tests on 54 crystals with direct gaps over 1.2 eV, it missed the refractive index measured below the gap by 3% on average, while Abbe numbers were about a quarter too high, and absorption near the edge was often only half the measured."}, "notes": ["The onsets share the error of HSE06's gap. In our tests on 80 compounds of Cu or Ag, HSE06 missed the measured gap by 0.35 eV on average, and was usually too narrow.", "The remaining notes are on the crystal's structure and ground state.", "r²SCAN+rVV10 puts Cu's and Ag's filled d levels too high, so such a compound's gap is typically 0.6 to 1.1 eV too narrow, and can close."], "caution": "Some of these results are doubtful; see the notes after them.", "values": {"refractive_index_at_long_wavelengths": 2.55, "electronic_permittivity": 6.49, "refractive_index_at_589_nm": 2.58, "refractive_index_at_589_nm_by_polarisation": {"along b": 2.39, "at 18° from c": 2.66, "at 43° from a": 2.68}, "birefringence_at_long_wavelengths": 0.019, "birefringence_at_589_nm": 0.286, "abbe_number": null, "onset_of_direct_absorption_at_1_per_μm_eV": 1.03, "onset_above_band_gap_eV": 0.04, "onset_of_direct_absorption_at_10_per_μm_eV": 3.2, "direct_absorption_at_589_nm_per_μm": 4.4, "efficiency_of_an_ideal_solar_cell_0.5_μm_thick_by_direct_absorption_percent": 28.4}, "structure": {"cell": {"a": 14.988, "b": 4.046, "c": 7.223, "beta": 115.86}, "sites": [["Ag", "2a", 0, 0, 0], ["Cd", "2a", 0.2117, 0, 0.882], ["Cd", "2a", 0.7344, 0, 0.4397], ["Ga", "2a", 0.4801, 0, 0.4591], ["Se", "2a", 0.3009, 0, 0.2993], ["Se", "2a", 0.8032, 0, 0.8294], ["S", "2a", 0.024, 0, 0.6654], ["S", "2a", 0.5487, 0, 0.2384]], "relaxed_in": "r²SCAN+rVV10", "starting_structure": "a calculated one from the Alexandria database"}, "ground_state": {"method": "r²SCAN+rVV10", "program": "dft", "energy_above_hull_meV_per_atom": 84, "magnetic_order": "none"}, "notes_on_the_results": {"notes": ["Every transition is moved up by 0.58 eV, which makes the least direct gap 0.98 eV, as in HSE06. That is also its band gap.", "The transition across r²SCAN+rVV10's least direct gap, at Γ, is allowed: its Kane energy 2|p|²/m is 1.13 eV, as a mean over polarisations.", "Some polarisation reaches 1 per μm at 0.99 eV, and at 1.42 eV all of them do, a spread of 0.43 eV. The first polarisation lies along b and the last nearly perpendicular to the bc plane, 90° apart.", "Up to 8 eV, the mean ε₂, smoothed, has a peak of 7.9 at 6.5 eV.", "Light of 589 nm lies above the direct gap, so the index there is the real part of a complex one, which we haven't tested and which can change fast with the wavelength. The mean index rises by 0.0622 from 656 to 486 nm, for an Abbe number of 25.4, which doesn't count, since the crystal absorbs at or near those wavelengths.", "Sunlight (AM1.5G) offers 49.1 mA/cm² above the band gap of 0.98 eV, of which a film 500 nm thick on a mirror, with no reflection at its front, absorbs 44.6. With only the radiative loss of a perfect absorber with that gap, a film's efficiency would be 28.4%. That is as uncertain as the absorption near the edge.", "The shift exceeds the gap that it corrects, so the strength of the absorption near the edge is uncertain.", "The remaining notes are on the crystal's structure and ground state.", "Learned potentials relaxed some other structures of this formula and put them higher, and DFT didn't calculate them, so one may still be lower."]}, "run_times": {"this_property": ["HSE06 single point with band energies (8 atoms, 80 k-points, bands at 2 k-points): 35 s on 16 vCPUs (AMD EPYC).", "HSE06 single point (8 atoms, 80 k-points): 1.7 min on 16 vCPUs (AMD EPYC).", "r²SCAN+rVV10 single point with independent-particle optics, 2 runs (8 atoms, 200 k-points): 42 s (1 k-point for the optics, 11 empty bands) and 8.4 min (37 empty bands) on 4 vCPUs (AMD EPYC).", "Together these used 73 vCPU-minutes."]}}